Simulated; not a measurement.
{"formula": "W2Rh3Pt3", "space_group": "Pm", "property": "plasma frequency and Fermi velocity", "method": {"name": "r²SCAN", "program": "The DFT code and BoltzTraP2 26.3.1", "known_error": "In our tests on 28 metals, its plasma frequencies missed the measured ones by 13% in the median and were mostly too high, most of all in the magnets Fe and FeSn, at 1.7 and 2.6 times the measured."}, "notes": ["BoltzTraP2 interpolated the bands from 1313 irreducible k-points. The sums over the Fermi surface are at 300 K, without spin–orbit coupling. The plasma frequency is Drude's, unscreened. All electrons are taken to have one mean free path λ, which isn't calculated. Correlations that make electrons heavier are left out."], "values": {"plasma_frequency_eV": 3.18, "rms_fermi_velocity_1e5_m_per_s": 2.43, "resistivity_times_mean_free_path_1e-16_ohm_m2": 14.5, "lowest_plasma_frequency_eV": 3.01, "highest_plasma_frequency_eV": 3.28, "resistivity_times_mean_free_path_along_best_axis_1e-16_ohm_m2": 13.0, "resistivity_times_mean_free_path_along_worst_axis_1e-16_ohm_m2": 15.8}, "structure": {"cell": {"a": 5.486, "b": 4.447, "c": 5.518, "beta": 119.49}, "sites": [["W", "1a", 0, 0, 0], ["W", "1b", 0.3309, 0.5, 0.6811], ["Rh", "1a", 0.004, 0, 0.5106], ["Rh", "1a", 0.4984, 0, 1], ["Rh", "1b", 0.8405, 0.5, 0.6824], ["Pt", "1a", 0.5011, 0, 0.5131], ["Pt", "1b", 0.3295, 0.5, 0.1742], ["Pt", "1b", 0.8371, 0.5, 0.1776]], "relaxed_in": "r²SCAN", "starting_structure": "a calculated one from the Open Quantum Materials Database"}, "ground_state": {"method": "r²SCAN", "program": "dft", "energy_above_hull_meV_per_atom": 37, "magnetic_order": "none"}, "notes_on_the_results": {"notes": ["The plasma frequency is 3.28 eV at 12° from c, 3.23 at 12° from the normal to the bc plane and 3.01 along b, with a root mean square of 3.18. On their own k-mesh, these sums have 0.96 states per eV and atom at the Fermi level.", "The resistivity times λ is 13.0 × 10⁻¹⁶ Ω m² along b, 15.1 at 9° from the normal to the ab plane and 15.8 at 9° from a, with a harmonic mean of 14.5."]}, "run_times": {"this_property": ["r²SCAN single point with band energies, 6 runs (8 atoms, 392 k-points): from 14 s (bands at 200 k-points) to 31 s (bands at 657 k-points) on 16 vCPUs (AMD EPYC), summing to 2.2 min.", "BoltzTraP2, band interpolation and Boltzmann transport, 3 runs (8 atoms, 9 bands): from 9 s (200 irreducible k-points) to 22 s (1,313 irreducible k-points) on 4 vCPUs (AMD EPYC), summing to 41 s.", "Together these used 38 vCPU-minutes."]}}